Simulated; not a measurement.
{"material": "amorphous SiO₂/largely crystalline HfO₂ with an oxide layer of 75% Ca and 25% Nb", "family": "dipole layers between amorphous silica and largely crystalline hafnia", "design": {"dopant": "Nb", "codopant": "Ca", "share": 75}, "added_cations_1e14_per_cm2": {"Ca": 5.44, "Nb": 1.81}, "method": "Learned potentials made this structure. NEP89 quenched the two films, and PET-MAD relaxed them, and then, with every mass set to 25 u, melted the middle of the stack at 5000 K, held it at 3200 K for 4.5 ps, cooled it to 1400 K in 9 ps and then to 100 K, and relaxed it. r²SCAN at 500 eV (PAW, Γ point, dipole correction) then relaxed it for up to 12 steps, towards 0.12 eV/Å. Atoms tagged 0 stayed where the potentials put them, and those tagged 2 moved as one body. The undoped stacks' and crystalline oxides' values were calculated beforehand in the DFT code, with the same PAW files. A threshold shift is the vacuum step of a blank, which is the same stack with a layer of HfO₂, less this stack's.", "check_against_measurements": "This method missed its check: for six elements, differences between mean shifts were 0.32 V off, where 0.25 was allowed and predicting no change gives 0.44. That supports a large change's direction, and not its size. The other quantities are unchecked. No measured shift was compared for Ca. No measured shift was compared for Nb.", "limits": "There is no silicon channel, gate metal or fixed charge, and the layer was put at the interface by hand. The potentials have no explicit long-range electrostatics. PET-MAD's energies favour large dipoles more than r²SCAN's do, so it probably exaggerates differences between layers. The slab's free faces can set its gap. The melt's height is fixed by an assumed volume for each oxide, which the added thickness mostly repeats.", "note": "This is one small glass. Its step scatters from glass to glass by 0.6 to 1.2 V, depending on the layer, so only the mean of many is a prediction. A state's shares are as the DFT code divides it among the atoms, and another division would give other shares.", "zero_of_the_shifts": "The blank only adds HfO₂ to HfO₂, which should shift nothing, yet its vacuum step lies 0.26 ± 0.05 V from that of the stack with no layer, for an unknown cause. So the zero of these shifts is unsure by about that much, and those from the blank were mostly more negative than the measured ones.", "threshold_shift_of_all_cells_V": {"mean": -0.777, "standard_error": 0.077, "cells": 128, "mean_from_the_stack_with_no_layer": -0.513}, "r2SCAN": {"vacuum_step_hafnia_less_silica_eV": 0.42, "slab_gap_eV": 3.158, "highest_filled_state_shares": {"O": 0.95, "Si": 0.0, "Hf": 0.05, "Ca": 0.0, "Nb": 0.0}, "lowest_empty_state_shares": {"O": 0.31, "Si": 0.01, "Hf": 0.03, "Ca": 0.01, "Nb": 0.64}, "threshold_shift_V": -0.874, "largest_force_left_eV_per_angstrom": 0.077, "dopants": {"Ca": {"effective_coordination_number": 5.0, "oxygen_bond_angstrom": 2.367, "share_of_its_oxygens_on_Si": 0.48, "share_of_its_oxygens_on_Hf": 0.56}, "Nb": {"effective_coordination_number": 4.31, "oxygen_bond_angstrom": 1.91, "share_of_its_oxygens_on_Si": 0.5, "share_of_its_oxygens_on_Hf": 0.3}}, "Si_O_Si_bridges": 40, "oxygens_on_one_Si": 16, "O_O_bonds": 0}, "structure_from_the_learned_potentials": {"cell_angstrom": [10.5, 10.5, 29.0], "elements": "O O Si Si Si O O O Si O O Si O O Si O Si O Si Si O O O O O Si O Si O O O O Si O Si Si O O Si O O O O Si O O O O O O Si O O Si O O O O O O Si O Si O Si Si O O O Si Si O O O O O O O Hf O O Hf O Hf O Hf Hf O Hf O Hf Hf O O Hf O O O Hf O O O O O O Hf O O Hf O O Hf O O Hf O Hf O Hf O Hf Hf Hf O Hf O Hf O O O Hf O O O O O O O O O Hf O O Hf Ca O O Ca Ca Nb O O O O Ca O Nb Ca O O Ca O O", "tags": "1110001110011001101110100001111000000010001001111010111100111110101110002211112111212211122112112221222112211121111121111221221112121211221111121111111111111111111", "positions_angstrom": [[1.23, 5.238, 11.855], [1.88, 10.256, 10.403], [0.798, 6.583, 11.064], [5.177, 0.056, 6.902], [10.236, 8.836, 7.287], [8.065, 0.122, 8.601], [5.177, 6.317, 10.261], [3.868, 1.429, 10.047], [9.483, 0.055, 12.601], [1.141, 4.42, 7.681], [4.697, 5.555, 5.721], [9.822, 4.012, 16.463], [9.281, 1.627, 13.05], [2.021, 5.082, 5.316], [1.091, 3.98, 6.115], [0.295, 8.645, 19.616], [4.649, 9.345, 12.525], [6.965, 6.523, 6.864], [8.962, 9.887, 9.716], [4.898, 4.914, 9.515], [1.11, 6.307, 9.484], [5.476, 10.496, 8.464], [8.03, 6.596, 9.283], [4.266, 1.364, 6.502], [8.49, 2.088, 6.872], [3.159, 6.142, 5.847], [2.283, 10.496, 5.531], [5.25, 0.546, 9.98], [6.95, 4.206, 14.927], [1.508, 2.392, 10.42], [4.808, 7.752, 12.475], [9.384, 10.019, 6.492], [2.674, 8.983, 6.045], [4.204, 9.258, 6.622], [2.622, 1.268, 6.515], [8.585, 3.684, 6.528], [8.774, 4.814, 7.708], [2.877, 6.382, 7.434], [2.276, 1.175, 9.706], [6.706, 0.15, 6.295], [2.934, 7.616, 5.163], [1.292, 8.655, 6.876], [0.556, 10.084, 12.772], [8.154, 0.487, 7.023], [1.854, 2.555, 5.936], [8.082, 8.781, 10.502], [3.246, 4.746, 9.421], [5.121, 9.85, 11.06], [5.341, 3.734, 10.526], [9.471, 7.399, 7.095], [6.726, 2.959, 11.098], [7.084, 4.106, 5.937], [7.18, 6.702, 11.88], [2.206, 1.144, 17.436], [9.433, 0.331, 10.94], [7.197, 2.692, 17.507], [10.009, 3.853, 5.682], [5.543, 4.683, 8.085], [3.065, 9.73, 12.731], [1.559, 7.922, 11.532], [8.233, 7.2, 10.744], [4.984, 5.208, 12.659], [1.734, 9.506, 11.827], [2.164, 1.002, 8.074], [5.543, 6.478, 11.863], [2.068, 5.464, 8.497], [9.886, 4.268, 13.593], [6.464, 1.465, 10.488], [6.612, 2.937, 12.74], [8.352, 6.4, 7.727], [6.032, 5.204, 6.611], [10.206, 9.215, 8.868], [9.428, 3.294, 22.193], [1.922, 10.155, 21.574], [9.762, 1.793, 20.132], [4.757, 1.409, 20.146], [2.088, 0.634, 15.897], [0.766, 4.516, 15.978], [3.364, 8.555, 22.022], [9.867, 3.656, 18.112], [5.299, 3.746, 18.983], [6.572, 5.84, 16.431], [10.006, 8.639, 23.837], [5.898, 3.693, 20.914], [1.952, 1.56, 23.499], [3.133, 1.519, 21.836], [5.499, 1.833, 18.237], [5.027, 5.712, 20.935], [4.077, 0.356, 15.29], [4.182, 3.337, 21.988], [8.739, 1.376, 21.988], [0.683, 0.11, 19.782], [2.717, 4.275, 13.816], [6.863, 4.711, 22.733], [6.017, 10.455, 20.851], [2.258, 4.885, 19.649], [9.819, 6.989, 21.951], [7.265, 7.702, 23.764], [5.99, 6.575, 22.812], [3.524, 8.946, 16.097], [9.933, 10.13, 21.697], [1.557, 3.511, 21.699], [2.033, 8.607, 23.652], [6.898, 2.053, 21.56], [2.265, 10.214, 18.332], [0.679, 6.881, 23.412], [1.776, 6.771, 21.714], [1.995, 1.691, 20.208], [9.079, 8.459, 18.361], [2.204, 7.147, 17.799], [1.945, 4.986, 23.722], [4.97, 3.963, 14.257], [4.329, 2.14, 14.394], [6.87, 7.236, 15.23], [8.707, 1.704, 18.297], [9.198, 8.529, 16.351], [8.772, 5.199, 21.953], [5.032, 6.849, 18.004], [0.902, 3.347, 19.743], [7.756, 8.804, 19.959], [1.313, 6.863, 19.607], [3.076, 5.132, 22.013], [0.564, 3.343, 23.393], [5.278, 9.234, 19.198], [8.435, 8.498, 22.359], [9.948, 1.378, 23.68], [3.72, 8.506, 18.029], [10.218, 5.042, 20.299], [10.134, 6.696, 18.381], [7.432, 10.292, 22.356], [6.102, 7.43, 19.762], [9.969, 5.169, 23.734], [7.723, 4.428, 20.21], [5.449, 8.347, 21.575], [7.466, 6.801, 21.332], [3.043, 8.042, 20.059], [3.994, 6.722, 23.074], [4.36, 10.479, 22.26], [7.149, 0.86, 19.224], [5.414, 0.385, 16.698], [8.801, 5.272, 18.787], [9.626, 10.423, 18.239], [3.499, 2.128, 17.538], [0.74, 10.228, 23.286], [8.939, 7.337, 14.263], [0.895, 1.86, 18.078], [4.774, 5.011, 15.934], [10.048, 3.15, 11.384], [7.121, 9.567, 15.298], [1.024, 5.042, 14.078], [7.498, 6.761, 18.276], [8.668, 5.174, 16.599], [9.306, 2.641, 15.823], [7.278, 1.269, 14.895], [1.247, 8.569, 15.971], [8.599, 9.478, 13.38], [8.031, 2.67, 14.247], [3.032, 3.688, 11.565], [0.747, 6.852, 14.373], [8.089, 3.582, 10.633], [3.682, 4.916, 17.892], [9.699, 6.821, 11.344], [5.296, 9.935, 13.867]]}, "structure_after_r2SCAN": {"cell_angstrom": [10.5, 10.5, 29.0], "elements": "O O Si Si Si O O O Si O O Si O O Si O Si O Si Si O O O O O Si O Si O O O O Si O Si Si O O Si O O O O Si O O O O O O Si O O Si O O O O O O Si O Si O Si Si O O O Si Si O O O O O O O Hf O O Hf O Hf O Hf Hf O Hf O Hf Hf O O Hf O O O Hf O O O O O O Hf O O Hf O O Hf O O Hf O Hf O Hf O Hf Hf Hf O Hf O Hf O O O Hf O O O O O O O O O Hf O O Hf Ca O O Ca Ca Nb O O O O Ca O Nb Ca O O Ca O O", "tags": "1110001110011001101110100001111000000010001001111010111100111110101110002211112111212211122112112221222112211121111121111221221112121211221111121111111111111111111", "positions_angstrom": [[1.247, 5.228, 11.774], [1.944, 10.234, 10.357], [0.828, 6.596, 11.025], [5.177, 0.056, 6.902], [10.236, 8.836, 7.287], [8.065, 0.122, 8.601], [5.179, 6.358, 10.204], [3.892, 1.458, 10.031], [9.575, 0.111, 12.527], [1.141, 4.42, 7.681], [4.697, 5.555, 5.721], [9.975, 4.074, 16.315], [9.441, 1.697, 12.926], [2.021, 5.082, 5.316], [1.091, 3.98, 6.115], [0.417, 8.724, 19.433], [4.709, 9.378, 12.493], [6.965, 6.523, 6.864], [8.969, 9.892, 9.706], [4.892, 4.931, 9.509], [1.092, 6.335, 9.434], [5.476, 10.496, 8.464], [8.056, 6.603, 9.276], [4.266, 1.364, 6.502], [8.49, 2.088, 6.872], [3.159, 6.142, 5.847], [2.283, 10.496, 5.531], [5.274, 0.569, 9.969], [7.082, 4.262, 14.797], [1.532, 2.383, 10.403], [4.878, 7.784, 12.46], [9.384, 10.019, 6.492], [2.674, 8.983, 6.045], [4.204, 9.258, 6.622], [2.622, 1.268, 6.515], [8.585, 3.684, 6.528], [8.774, 4.814, 7.708], [2.877, 6.382, 7.434], [2.304, 1.17, 9.698], [6.706, 0.15, 6.295], [2.934, 7.616, 5.163], [1.292, 8.655, 6.876], [0.626, 10.082, 12.713], [8.154, 0.487, 7.023], [1.854, 2.555, 5.936], [8.081, 8.798, 10.487], [3.241, 4.746, 9.417], [5.149, 9.852, 11.008], [5.364, 3.742, 10.486], [9.471, 7.399, 7.095], [6.786, 2.992, 11.004], [7.084, 4.106, 5.937], [7.21, 6.687, 11.828], [2.264, 1.158, 17.139], [9.495, 0.352, 10.873], [7.335, 2.856, 17.346], [10.009, 3.853, 5.682], [5.543, 4.683, 8.085], [3.12, 9.717, 12.692], [1.631, 7.91, 11.476], [8.266, 7.222, 10.728], [5.006, 5.238, 12.558], [1.802, 9.492, 11.784], [2.164, 1.002, 8.074], [5.573, 6.518, 11.801], [2.068, 5.464, 8.497], [9.952, 4.29, 13.546], [6.496, 1.483, 10.451], [6.746, 3.029, 12.636], [8.352, 6.4, 7.727], [6.032, 5.204, 6.611], [10.206, 9.215, 8.868], [9.574, 3.375, 21.965], [2.068, 10.236, 21.346], [9.915, 1.874, 19.895], [4.904, 1.492, 19.904], [2.088, 0.626, 15.614], [0.931, 4.564, 15.858], [3.511, 8.636, 21.794], [9.982, 3.745, 17.954], [5.329, 3.796, 18.743], [6.703, 5.892, 16.262], [10.153, 8.72, 23.609], [6.025, 3.766, 20.657], [2.099, 1.641, 23.271], [3.28, 1.6, 21.608], [5.676, 1.886, 18.001], [5.177, 5.802, 20.691], [4.211, 0.513, 15.216], [4.328, 3.418, 21.76], [8.886, 1.457, 21.76], [0.814, 0.183, 19.604], [2.799, 4.336, 13.727], [7.01, 4.792, 22.505], [6.164, 10.539, 20.63], [2.38, 4.982, 19.428], [9.965, 7.07, 21.723], [7.412, 7.783, 23.536], [6.136, 6.656, 22.584], [3.698, 9.094, 15.934], [10.079, 10.211, 21.469], [1.704, 3.592, 21.471], [2.18, 8.688, 23.424], [7.045, 2.121, 21.289], [2.299, 10.268, 18.076], [0.825, 6.962, 23.184], [1.922, 6.852, 21.486], [2.132, 1.763, 19.974], [9.223, 8.566, 18.165], [2.344, 7.227, 17.587], [2.091, 5.067, 23.494], [5.124, 3.995, 14.121], [4.4, 2.198, 14.101], [6.983, 7.263, 15.039], [8.854, 1.796, 18.061], [9.298, 8.632, 16.165], [8.919, 5.28, 21.725], [5.165, 6.948, 17.793], [1.046, 3.436, 19.522], [7.893, 8.901, 19.743], [1.425, 6.948, 19.396], [3.222, 5.212, 21.785], [0.711, 3.424, 23.165], [5.415, 9.325, 18.978], [8.581, 8.579, 22.131], [10.095, 1.459, 23.452], [3.848, 8.592, 17.851], [10.351, 5.149, 20.08], [10.261, 6.797, 18.164], [7.578, 10.373, 22.128], [6.242, 7.51, 19.553], [10.115, 5.25, 23.506], [7.84, 4.511, 19.976], [5.596, 8.428, 21.347], [7.614, 6.888, 21.099], [3.168, 8.142, 19.84], [4.141, 6.803, 22.846], [4.507, 10.56, 22.032], [7.302, 0.905, 18.949], [5.736, 0.448, 16.458], [8.931, 5.372, 18.581], [9.818, 10.528, 18.02], [3.724, 1.888, 17.067], [0.887, 10.309, 23.058], [9.08, 7.42, 14.199], [1.127, 2.086, 17.794], [4.902, 5.052, 15.775], [10.089, 3.241, 11.271], [7.208, 9.63, 15.164], [1.123, 5.094, 13.972], [7.63, 6.852, 18.051], [8.837, 5.255, 16.39], [9.462, 2.669, 15.734], [7.489, 1.329, 14.727], [1.413, 8.758, 15.744], [8.663, 9.543, 13.269], [8.212, 2.765, 14.13], [3.11, 3.577, 11.576], [0.875, 6.904, 14.237], [8.125, 3.6, 10.456], [3.783, 5.119, 17.687], [9.739, 6.868, 11.324], [5.396, 10.04, 13.765]]}, "run_times": ["melt and quench of 2 cells with the learned potential PET-MAD, 64 runs (163 atoms): 3,437 to 7,328 s each on 4 vCPUs (AMD EPYC).", "r²SCAN relaxation, 128 runs (163 atoms): 124 to 927 s each on 16 vCPUs (AMD EPYC, Intel Xeon).", "HSE06 single point, 4 runs (163 atoms): 582 to 1,084 s each on 16 vCPUs (AMD EPYC, Intel Xeon)."]}